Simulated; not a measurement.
{"formula": "FeNi6Rh", "space_group": "P-6m2", "property": "relaxed structure and formation energy", "method": {"name": "r²SCAN", "program": "dft", "known_error": "On magnetic metals in our tests, it missed measured formation enthalpies by 0.08 eV per atom and volumes by 2% on average. Its competing phases and elements may have used any of our builds. Put on one zero, their energies agreed within 0.13 meV per atom in nine of ten, but about one magnetic run in fifty ended in another state."}, "notes": ["A learned potential took the relaxation's first steps, and DFT finished it. No distortion of lower symmetry was looked for, except any that an order of spins or orbitals brings, so the crystal may be unstable against one.", "The hull is built from a list of measured and predicted phases of these elements, in the same method. Most of those were relaxed by a learned potential and then loosely by DFT, which in a few left the potential's cell as it was.", "In our tests the cohesive energies of 22 transition metals missed by 0.4 eV per atom on average, and a compound carries its elements' errors in proportion.", "The states at the Fermi level are averaged over about 0.1 eV.", "A label such as Ni1 counts that element's sites, in the structure's order.", "The formation energy is relative to ferromagnetic bcc Fe, ferromagnetic fcc Ni and fcc Rh.", "Our list of phases has no other structure of this formula, so none was compared.", "r²SCAN puts the magnetic metals Cr, Fe and Co too low in energy beside many of their compounds, so one that has been made can seem unstable, most of all where that element is among its competing phases. In our tests, the formation energies of CoSb, Co₂P, Zr₂Co, HfCo₂, FeGe, FeSi and Cr₃Si lay about 0.1 to 0.2 eV per atom above measured ones, but those of Pt's alloys with Cr or Fe (CrPt₃, FePt, FePt₃ and Fe₃Pt) lay about as far below.", "The calculation leaves out spin–orbit coupling, which is strong on Rh, and can change or remove the moments, and with them the order and any gap.", "r²SCAN can give a metal moments that are too large, or that the real one lacks, and can choose the wrong order."], "structure": {"cell": {"a": 5.033, "c": 4.089}, "sites": [["Fe", "1a", 0, 0, 0], ["Ni", "3j", 0.5012, 0.4988, 0], ["Ni", "3k", 0.8302, 0.1698, 0.5], ["Rh", "1d", "1/3", "2/3", 0.5]], "relaxed_in": "r²SCAN", "before_relaxation": {"source": "a calculated one from the Alexandria database", "space_group": "P-6m2", "cell": {"a": 5.093, "c": 4.117}, "sites": [["Fe", "1a", 0, 0, 0], ["Ni", "3j", 0.5024, 0.4976, 0], ["Ni", "3k", 0.8318, 0.1682, 0.5], ["Rh", "1d", "1/3", "2/3", 0.5]]}}, "values": {"formation_energy_eV_per_atom": -0.038, "energy_above_hull_meV_per_atom": 31, "cohesive_energy_eV_per_atom": 4.79, "band_gap_eV": 0.0, "states_at_fermi_level_per_eV_per_atom": 0.93, "unenhanced_sommerfeld_coefficient_mJ_per_K2_per_mol_of_atoms": 2.2, "density_g_per_cm3": 9.46, "volume_Å3_per_atom": 11.21, "magnetic_order": "ferromagnetic", "kind_of_order_is_decided_in_this_method": true, "net_moment_μB_per_formula_unit": 8.71, "dimensions_of_bonding": 3, "is_polar": false, "nearest_neighbours_Å": {"Ni–Ni": 2.47, "Ni–Rh": 2.51, "Fe–Ni": 2.52}, "neighbours": {"Fe": "12 Ni at 2.52 Å [anticuboctahedron]", "Ni1": "8 Ni (6 at 2.50 and 2 at 2.53 Å), 2 Rh at 2.51 Å and 2 Fe at 2.52 Å [anticuboctahedron]", "Ni2": "8 Ni (2 at 2.47, 4 at 2.50 and 2 at 2.56 Å), 2 Rh at 2.52 Å and 2 Fe at 2.52 Å [anticuboctahedron]", "Rh": "12 Ni (6 at 2.51 and 6 at 2.52 Å) [anticuboctahedron]"}, "shortest_distances_of_other_pairs_Å": {"Fe–Rh": 3.55}, "lowest_mixture_of_other_formulas": [{"formula": "Fe2Ni5Rh", "space_group": "Pbam", "share_of_atoms": 0.4, "formation_energy_eV_per_atom": -0.136, "structure_is_from": "Alexandria"}, {"formula": "Ni4Rh", "space_group": "I4/m", "share_of_atoms": 0.375, "formation_energy_eV_per_atom": -0.002, "structure_is_from": "Alexandria"}, {"formula": "FeNi8", "space_group": "I4/mmm", "share_of_atoms": 0.225, "formation_energy_eV_per_atom": -0.06, "structure_is_from": "Alexandria"}], "energy_above_that_mixture_meV_per_atom": 31}, "run_times": {"relaxation_and_ground_state": ["The learned potential PET-OMat, first guess at the structure, which DFT may not use (8 atoms): 11 s on 4 vCPUs (AMD EPYC).", "r²SCAN single point, 7 runs: from 12 s (8 atoms, 640 k-points, light settings) to 50 s (8 atoms, 1,200 k-points, spin-polarised) on 4 vCPUs (AMD EPYC), summing to 3.2 min.", "r²SCAN single point, 4 runs (spin-polarised): from 29 s (16 atoms, 600 k-points) to 1.9 min (32 atoms, 160 k-points, light settings) on 16 vCPUs (AMD EPYC), summing to 3.6 min.", "r²SCAN relaxation, 3 runs (spin-polarised): from 17 s (8 atoms, 576 k-points, 5 steps) to 56 s (16 atoms, 320 k-points, 7 steps) on 16 vCPUs (AMD EPYC), summing to 1.8 min.", "r²SCAN single point (16 atoms, 384 k-points, spin-polarised, light settings): 5.3 min on 32 vCPUs (AMD EPYC).", "r²SCAN single point with band energies (8 atoms, 1,200 k-points, bands at 209 k-points, spin-polarised): 27 s on 16 vCPUs (AMD EPYC).", "Together these used 4.6 vCPU-hours."]}}